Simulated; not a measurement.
{"formula": "KSrF3", "space_group": "Pmmn", "property": "point defect", "of": {"defect": "F vacancy", "site": ["F", "2b", 0.25, 0.75, 0.0874]}, "method": {"name": "HSE06 supercell at one k-point, with the atoms held where r²SCAN left them after a search in PBEsol, and corrected for its size", "program": "VASP 6.6.1, with our DFT code for the band gap and the permittivities, and pydefect 0.10.1 for the correction", "known_error": "Seven anion vacancies' levels were 0.5 eV from measured ones on average."}, "notes": ["The remaining notes are on the crystal's structure and ground state.", "The gap of a halide in r²SCAN is typically 25 to 35% too narrow, by our tests."], "caution": "Some of these results are doubtful; see the notes after them.", "structure": {"origin_choice": 2, "cell": {"a": 3.801, "b": 6.02, "c": 7.861}, "sites": [["K", "2a", 0.25, 0.25, 0.1234], ["Sr", "2b", 0.25, 0.75, 0.3866], ["F", "2b", 0.25, 0.75, 0.0874], ["F", "4e", 0.25, 0.5074, 0.6419]], "relaxed_in": "r²SCAN", "starting_structure": "a calculated one from the Alexandria database"}, "values": {"host_band_gap_eV": 8.23, "stable_charges": [1, 0, -1], "transition_levels": [{"charges": "+1/0", "above_valence_band_eV": 6.97, "below_conduction_band_eV": 1.26}, {"charges": "0/-1", "above_valence_band_eV": 7.92, "below_conduction_band_eV": 0.3}]}, "ground_state": {"method": "r²SCAN", "program": "our DFT code", "energy_above_hull_meV_per_atom": 65, "magnetic_order": "none"}, "notes_on_the_results": {"notes": ["By its imaginary polar vibration the perfect crystal would distort at 0 K, and these numbers are for the undistorted form.", "Charges from +1 to −1 were calculated, in a supercell of 50 atoms whose images lie 9.7 Å apart. There, at one mean-value k-point, away from Γ, VASP relaxed seven defect structures with PBEsol, and then, with r²SCAN, the best at each charge that the defect held. A relaxation stops, often at its first step in the second functional, once it is predicted to gain under 4 meV more in the first or 8 meV in the second, and that gain is counted. One that runs out of steps may have up to 50 meV left. The size correction (after Kumagai and Oba) uses a static permittivity taken as 6 to 107 by axis. In our DFT code's perturbation theory with r²SCAN a polar vibration is imaginary, at 53i cm⁻¹, so the crystal has no static permittivity of its own, and that vibration is taken as real and very soft. Of two sites it is on the one that is lowest at a charge of +1, by 0.28 eV in PBEsol. Its other charges were started only there, and on another site its levels may differ.", "VASP then ran HSE06 on three of the defect's structures and on the perfect cell, with the atoms held. Those are the states that were stable in r²SCAN or might become so, and the hybrid hasn't tested any other charge. The valence-band top is the perfect cell's highest level, moved by r²SCAN's step from its k-point to the true top, and the gap of 8.2 eV is HSE06's by our DFT code.", "As the Fermi level rises through the gap, the defect's charge goes from +1 to 0, then −1. (+1/0) lies 6.97 eV above the valence-band top and 1.26 eV below the conduction-band bottom. (0/−1) lies 7.92 eV above the valence-band top and 0.30 eV below the conduction-band bottom.", "Counting from the valence-band top, the study from r²SCAN's energies, in the same gap, has (+1/0) at 6.87 eV; (0/−1) at 7.96 eV.", "At a charge of +1, its nearest Sr (at first 2.35 Å away) moves about 0.25 Å outwards, and its 2 nearest K (at first 2.52 Å away) move about 0.2 Å outwards. At a charge of 0, with one unpaired electron and 84% of the atoms' spin on four K and one Sr, its nearest Sr (at first 2.35 Å away) moves about 0.05 Å inwards, and its 2 nearest K (at first 2.52 Å away) move about 0.05 Å outwards. At a charge of −1, its nearest Sr (at first 2.35 Å away) moves about 0.15 Å inwards, and its 2 nearest K (at first 2.52 Å away) move by under 0.05 Å on average.", "HSE06 often makes so wide a gap too narrow, by a few tenths of an eV or, in the widest, by over 2 eV, so levels may lie further from one edge or both than is given, and one just inside the true gap may be missed.", "Another form of this crystal is 1 meV per atom lower, so this one may be unstable to a distortion that this supercell can't hold."]}, "run_times": {"this_property": ["Our DFT code, r²SCAN single point (10 atoms, 48 k-points): 8 s on 4 vCPUs (Intel Xeon).", "Our DFT code, HSE06 single point with band energies (10 atoms, 45 k-points, bands at 1 k-point): 21 s on 16 vCPUs (Intel Xeon).", "Our DFT code, r²SCAN single point with band energies (10 atoms, 108 k-points, bands at 4 k-points): 7 s on 4 vCPUs (Intel Xeon).", "Our DFT code, r²SCAN DFPT Γ-point phonons, permittivity and Born charges with their ground state (10 atoms, 48 k-points, further k-points of its own for the field's response): 16 s on 16 vCPUs (Intel Xeon).", "pydefect, finite-size charge corrections, 8 runs: 2 to 4 s each on 4 vCPUs, summing to 25 s.", "Its runs, timed or not, include those on the perfect crystal, and the semilocal search for the defect's structures."]}}